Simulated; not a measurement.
{"formula": "C9H3BrOS2", "space_group": "P-1", "property": "relaxed structure and formation energy", "method": {"name": "r²SCAN+rVV10", "program": "dft", "known_error": "On molecular and organic crystals with hydrogen in our tests, none with a Hubbard U, it put 14 formation energies 0.1 eV per atom below their measured enthalpies, and made volumes 5% too small, on average. Its competing phases and elements may have used any of our builds. Put on one zero, their energies agreed within 0.13 meV per atom in nine of ten, but about one magnetic run in fifty ended in another state."}, "notes": ["DFT took every step of the relaxation. No distortion of lower symmetry was looked for, except any that an order of spins or orbitals brings, so the crystal may be unstable against one.", "The hull is built from a list of measured and predicted phases of these elements, in the same method. Most of those were relaxed by a learned potential and then loosely by DFT, which in a few left the potential's cell as it was.", "The cohesive energy is relative to free atoms, and not to free molecules.", "An organic compound can lie far above the hull and still keep, since its bonds change only over high barriers.", "The groups are judged by their atoms' distances, and leave out bonds to metals.", "A label such as C1 counts that element's sites, in the structure's order.", "The formation energy is relative to graphite, H₂ molecules, O₂ molecules, orthorhombic S₈ and solid Br₂.", "Our list of phases has no other structure of this formula, so none was compared.", "In a crystal of molecules, the gap in r²SCAN+rVV10 was typically 35 to 45% narrower than by G₀W₀ in our tests."], "values": {"formation_energy_eV_per_atom": 0.074, "energy_above_hull_meV_per_atom": 332, "cohesive_energy_eV_per_atom": 5.36, "band_gap_eV": 2.05, "gap_is_direct": false, "least_direct_gap_eV": 2.07, "density_g_per_cm3": 2.1, "volume_Å3_per_atom": 13.42, "magnetic_order": "none", "covalent_groups_of_non_metals_per_formula_unit": {"C9H3BrOS2": 1}, "dimensions_of_bonding": 0, "is_polar": false, "nearest_neighbours_Å": {"C–H": 1.08, "C–O": 1.22, "C–C": 1.36, "C–S": 1.71, "C–Br": 1.88}, "neighbours": {"C1, C5, C8, C15, C16 and C17": "1 H at 1.08 Å, 1 C at 1.36 to 1.38 Å and 1 S at 1.71 to 1.73 Å (C–C–S 110 to 112°)", "C2, C7, C10, C11, C12 and C18": "3 C at 1.36 to 1.49 Å", "C3 and C4": "1 O at 1.22 Å and 2 C at 1.47 to 1.49 Å", "C6 and C9": "2 C at 1.39 to 1.48 Å (111 to 112° apart) and 1 S at 1.71 Å", "C13 and C14": "2 C at 1.38 to 1.40 Å (113° apart) and 1 Br at 1.88 Å", "H1, H2, H3, H4, H5 and H6": "1 C at 1.08 Å", "O1 and O2": "1 C at 1.22 Å", "S1, S2, S3 and S4": "2 C at 1.71 to 1.73 Å (91 to 93° apart)", "Br1 and Br2": "1 C at 1.88 Å"}, "lowest_mixture_of_other_formulas": [{"formula": "C", "share_of_atoms": 0.562}, {"formula": "(H3O)Br", "space_group": "R3m", "share_of_atoms": 0.312, "formation_energy_eV_per_atom": -0.827, "structure_is_from": "the Materials Project"}, {"formula": "S", "share_of_atoms": 0.125}], "energy_above_that_mixture_meV_per_atom": 332}, "structure": {"cell": {"a": 7.662, "b": 7.722, "c": 15.397, "alpha": 82.72, "beta": 80.64, "gamma": 73.62}, "sites": [["C", "2i", 0.0497, 0.5338, 0.2217], ["C", "2i", 0.1156, 0.6185, 0.1454], ["C", "2i", 0.1484, 0.7995, 0.1155], ["C", "2i", 0.1452, 0.3141, 0.4535], ["C", "2i", 0.1511, 0.335, 0.0968], ["C", "2i", 0.1703, 0.2056, 0.5386], ["C", "2i", 0.1736, 0.5042, 0.074], ["C", "2i", 0.2046, 0.0495, 0.6858], ["C", "2i", 0.2268, 0.781, 0.0219], ["C", "2i", 0.2455, 0.6083, 0.9982], ["C", "2i", 0.3277, 0.3499, 0.4242], ["C", "2i", 0.3444, 0.1832, 0.5607], ["C", "2i", 0.3362, 0.5844, 0.912], ["C", "2i", 0.3618, 0.0944, 0.6456], ["C", "2i", 0.3855, 0.7362, 0.8717], ["C", "2i", 0.3801, 0.7086, 0.5352], ["C", "2i", 0.4085, 0.4359, 0.3527], ["C", "2i", 0.4487, 0.268, 0.4884], ["H", "2i", -0.0029, 0.5826, 0.286], ["H", "2i", 0.1783, -0.0174, 0.7505], ["H", "2i", 0.1825, 0.2202, 0.0583], ["H", "2i", 0.2604, 0.7527, 0.5014], ["H", "2i", 0.3503, 0.5104, 0.2952], ["H", "2i", 0.4583, 0.7535, 0.8063], ["O", "2i", 0.0072, 0.364, 0.4169], ["O", "2i", 0.1216, 0.9301, 0.1579], ["S", "2i", 0.0332, 0.1162, 0.6201], ["S", "2i", 0.0596, 0.3144, 0.2069], ["S", "2i", 0.321, 0.9099, 0.9392], ["S", "2i", 0.3667, 0.5848, 0.6368], ["Br", "2i", 0.3903, 0.3676, 0.8577], ["Br", "2i", 0.4245, 0.9541, 0.2999]], "relaxed_in": "r²SCAN+rVV10", "before_relaxation": {"source": "a measured one from the Crystallography Open Database", "space_group": "P-1", "cell": {"a": 7.802, "b": 7.872, "c": 15.48, "alpha": 84.27, "beta": 84.91, "gamma": 82.84}, "sites": [["C", "2i", 0.0523, 0.4966, 0.2131], ["C", "2i", 0.1204, 0.5857, 0.1397], ["C", "2i", 0.1464, 0.7688, 0.1092], ["C", "2i", 0.1523, 0.3145, 0.4561], ["C", "2i", 0.1613, 0.3073, 0.0955], ["C", "2i", 0.168, 0.209, 0.5415], ["C", "2i", 0.1797, 0.4754, 0.0705], ["C", "2i", 0.2025, 0.0733, 0.6879], ["C", "2i", 0.2306, 0.7546, 0.0198], ["C", "2i", 0.2513, 0.5829, 0.9969], ["C", "2i", 0.3297, 0.3392, 0.4243], ["C", "2i", 0.3382, 0.1892, 0.5614], ["C", "2i", 0.3381, 0.5699, 0.9127], ["C", "2i", 0.3551, 0.106, 0.6473], ["C", "2i", 0.3797, 0.7253, 0.8734], ["C", "2i", 0.3864, 0.7124, 0.5367], ["C", "2i", 0.4139, 0.4208, 0.3537], ["C", "2i", 0.4454, 0.2644, 0.4896], ["H", "2i", 0.0042, 0.5471, 0.2629], ["H", "2i", 0.1908, 0.0226, 0.7447], ["H", "2i", 0.1948, 0.2178, 0.0604], ["H", "2i", 0.2932, 0.7541, 0.504], ["H", "2i", 0.3591, 0.4789, 0.3065], ["H", "2i", 0.4357, 0.7395, 0.818], ["O", "2i", 0.0145, 0.354, 0.4196], ["O", "2i", 0.1161, 0.8947, 0.1499], ["S", "2i", 0.0288, 0.1344, 0.6247], ["S", "2i", 0.0671, 0.2813, 0.2015], ["S", "2i", 0.316, 0.8915, 0.9387], ["S", "2i", 0.3664, 0.5974, 0.637], ["Br", "2i", 0.3884, 0.3597, 0.8603], ["Br", "2i", 0.4323, 0.9434, 0.3009]]}}, "measured": ["Measured at an unlisted temperature: a = 7.802 Å, b = 7.872 Å, c = 15.480 Å, α = 84.27°, β = 84.91° and γ = 82.84° (Journal of Organic Chemistry, 2013; COD 4028030). The relaxed volume is 8.2% smaller. In the measured cell, the relaxed fractional coordinates put the farthest atom 0.47 Å from its measured place."], "notes_on_the_results": {"notes": ["Its volume ends 8% smaller than in the measured structure from which it began. The calculation leaves out thermal and zero-point expansion.", "The strongest bonds, judged by their lengths, form separate C₉H₃OS₂Br groups, and the shortest contact between those is H–O at 2.46 Å. Between atoms other than H it is O–S at 3.02 Å.", "No moments survive from a start with parallel spins.", "The band gap is indirect, from the zone-boundary point k = (0, 0, 0.5) to the zone-boundary point k = (0, 0.5, 0.5). The least direct gap lies at a point near k = (0.17, 0.44, 0.08). Here k is in the reciprocal axes of the conventional cell."]}, "run_times": {"relaxation_and_ground_state": ["The learned potential PET-MAD, first guess at the structure, which DFT may not use (64 atoms): 82 s on 4 vCPUs (AMD EPYC).", "r²SCAN+rVV10 single point, 2 runs (64 atoms, 12 k-points, spin-polarised): 16 s each on 16 vCPUs (AMD EPYC).", "r²SCAN+rVV10 relaxation, 7 runs (64 atoms): from 12 s (12 k-points, 2 steps) to 1.9 min (12 k-points, 17 steps) on 16 vCPUs, summing to 6.4 min.", "r²SCAN+rVV10 single point with band energies, 3 runs (64 atoms, 12 k-points): from 50 s (bands at 30 k-points) to 57 s (bands at 59 k-points) on 16 vCPUs (Intel Xeon), summing to 2.6 min.", "Together these used 2.6 vCPU-hours."]}}